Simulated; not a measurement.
{"formula": "Mg2HfRh4Sn", "space_group": "P4/mmm", "property": "optical response and colour of a metal", "method": {"name": "r²SCAN", "program": "dft", "known_error": "In our tests on 21 metals, its reflectance near 633 nm missed the measured one by 4 percentage points in the median, but by 19 to 28 in copper, TiN and AuAl₂, and in an earlier test by 38 in VN."}, "notes": ["The spectrum is that of independent particles, without local fields or spin–orbit coupling. The free electrons' damping isn't calculated, but taken as 0.1 eV. The transitions between bands are smeared by 0.1 eV, and their lifetimes, which would smooth peaks and dips, are left out.", "A reflectance is a flat surface's at normal incidence, and the colour is that of its mirror reflection in daylight. They and ε are means over polarisations. The film is free-standing and has that mean ε, and the sunlight is AM1.5G. The sphere is far smaller than the wavelength, and a value for a range is a mean over photon energy.", "The lowest plasmon is taken as the first energy at which ε₁ rises through zero with an ε₂ under 2, or under 5 if that zero is sharp. The strongest peak of energy loss can lie far higher. Over 8 eV ε₁ often grazes zero, so the plasmon can be many eV wide, and another zero could have counted. Its energy hasn't been tested against measurement."], "structure": {"cell": {"a": 4.416, "c": 6.423}, "sites": [["Mg", "1a", 0, 0, 0], ["Mg", "1d", 0.5, 0.5, 0.5], ["Hf", "1b", 0, 0, 0.5], ["Rh", "4i", 0, 0.5, 0.2494], ["Sn", "1c", 0.5, 0.5, 0]], "relaxed_in": "r²SCAN", "starting_structure": "a calculated one from the Open Quantum Materials Database"}, "values": {"unscreened_plasma_energy_of_free_electrons_eV": 3.51, "least_unscreened_plasma_energy_over_polarisations_eV": 3.37, "polarisation_of_plasmon_and_onset": "none, as they are those of the mean ε", "lowest_plasmon_eV": 15.86, "interband_onset_eV": null, "reflectance_percent": {"450 nm": 48, "550 nm": 52, "633 nm": 52, "650 nm": 52}, "permittivity_at_633_nm": {"ε1": 4.8, "ε2": 20}, "interband_ε2": {"0.5 eV": 42, "0.75 eV": 27, "1 eV": 25, "1.25 eV": 25, "1.5 eV": 22, "2 eV": 20, "3 eV": 12, "5 eV": 10}, "colour_CIELAB": {"L*": 77, "a*": -1, "b*": 3, "C*": 4}, "sunlight_absorbed_by_an_opaque_piece_percent": 47, "daylight_through_a_10_nm_film_percent": 23, "width_of_hyperbolic_range_eV": 0.0, "absorption_of_a_small_sphere_in_water_um2_per_um3": {"400 to 700 nm": 15, "700 to 1350 nm": 5.4}, "mean_interband_ε2_from_800_to_2500_nm": 26}, "ground_state": {"method": "r²SCAN", "program": "dft", "energy_above_hull_meV_per_atom": 0, "magnetic_order": "none"}, "notes_on_the_results": {"notes": ["The free electrons' plasma energy is 3.51 eV (3.6 across c and 3.4 along c). The mean ε₁ first rises through zero at 0.78 eV, but with an ε₂ of 29 that is too damped to count as a plasmon. The lowest zero that is sharp, or has little loss, is the plasmon at 15.86 eV.", "Up to 8 eV, the mean ε₂ of the transitions between bands has a local peak of 12 at 5.2 eV. It is already over 1 at 0.3 eV, the lowest energy that is looked at, so no onset is given. A clear window, in which it stays under 1 just above the plasmon, is looked for only where the plasmon lies under 5 eV.", "At 633 nm, depending on the polarisation, it reflects 53% across c and 49% along c, a contrast of 4 points.", "The absorption of a small sphere of it in water has no strong, clear peak between 0.5 and 5 eV, but rises to 40 μm² per μm³ by 5 eV. The sphere's plasmon needs ε₁ near −3.5 and a small ε₂.", "From 2.32 eV to 3.17 eV, ε₁ is negative for one polarisation and positive for another, and that is the widest of several such stretches. But to count as hyperbolic it has to be larger in size than ε₂ in both, and no such range is 0.05 eV wide. Within that stretch it comes nearest at 2.56 eV, where ε is 1.7 + 14i across c and −3.8 + 18i along c."]}, "run_times": {"this_property": ["r²SCAN single point with independent-particle optics (8 atoms, 490 k-points, 245-point k-mesh for the optics, 129 bands, k·p interpolation between the k-points): 71 s on 4 vCPUs (AMD EPYC)."]}}